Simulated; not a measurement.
{"formula": "KAg2MoBr8", "space_group": "P-1", "property": "magnetic ground state among collinear orders", "method": {"name": "r²SCAN+U+rVV10 (U = 2.7 eV on Mo)", "program": "dft", "known_error": "On oxides and halides with a U in our tests, it told rightly whether a magnet has a net moment or is an antiferromagnet in 158 of 184, missed measured ordered moments by 0.3 μB on average, and gave an order to 10 of 11 that really have none. Its competing phases and elements may have used any of our builds. Put on one zero, their energies agreed within 0.13 meV per atom in nine of ten, but about one magnetic run in fifty ended in another state."}, "notes": ["The moments are spins alone, and a site's is that within a sphere whose radius is about 0.4 of its atom's shortest bond. That holds only a third to three quarters of a 4d or 5d ion's spin.", "A label such as Br2 counts that element's sites, in the structure's order.", "The polarisation is averaged over about 0.1 eV."], "caution": "Some of these results are doubtful; see the notes after them.", "values": {"magnetic_order": "ferromagnetic", "kind_of_order_is_decided_in_this_method": false, "net_moment_μB_per_formula_unit": 2.55, "magnetisation_T": 0.087, "site_moments_μB": {"Mo": 2.12, "Br2": -0.06, "Br3": -0.05}, "spin_polarisation_at_fermi_level_percent": 39, "list_of_orders": [{"order": "spins opposed in none of the Mo–Mo pairs at 6.21 Å, none at 6.86 Å and all at 8.19 Å", "energy_meV_per_magnetic_atom": -0.8}, {"order": "parallel spins", "energy_meV_per_magnetic_atom": 0}, {"order": "spins opposed in none of the Mo–Mo pairs at 6.21 Å, all at 6.86 Å and none at 8.19 Å", "energy_meV_per_magnetic_atom": 9.9}, {"order": "spins opposed in none of the Mo–Mo pairs at 6.21 Å, all at 6.86 Å and all at 8.19 Å", "energy_meV_per_magnetic_atom": 11.1}, {"order": "spins opposed in all of the Mo–Mo pairs at 6.21 Å, none at 6.86 Å and none at 8.19 Å", "energy_meV_per_magnetic_atom": 29}]}, "structure": {"cell": {"a": 6.859, "b": 6.213, "c": 8.192, "alpha": 78.77, "beta": 85.12, "gamma": 83.43}, "sites": [["K", "1a", 0, 0, 0], ["Ag", "2i", 0.4604, 0.4984, 0.7519], ["Mo", "1g", 0, 0.5, 0.5], ["Br", "2i", 0.0512, 0.5795, 0.792], ["Br", "2i", 0.1707, 0.8387, 0.3589], ["Br", "2i", 0.3448, 0.2681, 0.5235], ["Br", "2i", 0.5002, 0.7865, 0.945]], "relaxed_in": "r²SCAN+U+rVV10 (U = 2.7 eV on Mo)", "starting_structure": "a calculated one from the Alexandria database"}, "ground_state": {"method": "r²SCAN+U+rVV10", "program": "dft", "energy_above_hull_meV_per_atom": 68}, "notes_on_the_results": {"notes": ["By their coarse meshes of k-points, the list's energies can be several meV off.", "The crystal's relaxation moved far from the starting structure.", "The magnetic order is undecided, since the lowest states are too close to rank with confidence. One of them has opposed spins and no net moment, and the values are for another.", "This is the lowest state found from 19 collinear starts. The list's distances and energies, per Mo, are from rougher runs with fewer k-points, on the structure relaxed from parallel spins. With the full k-points, and relaxed only where that promised a gain, the best other state lies 0.3 meV per Mo higher. The list leaves out further states, from +11.8 up.", "The electrons with a U may settle in several states, and this is the lowest that a search found in this cell.", "The crystal comes out as a metal with its U, which suits insulators: a U favours moments, and an order of charges or orbitals that would open a gap can be missed."]}}